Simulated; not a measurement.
{"formula": "GaTaO4", "space_group": "P2/c", "property": "point defect", "of": {"defect": "O vacancy", "site": ["O", "4g", 0.229, 0.1139, 0.9206]}, "method": {"name": "HSE06 supercell at one k-point, with the atoms relaxed from where r²SCAN left them after a search in PBEsol, and corrected for its size, with r²SCAN's changes of energy in a larger supercell of 192 atoms", "program": "VASP 6.6.1, with our DFT code for the band gap and the permittivities, and pydefect 0.10.1 for the correction", "known_error": "Seven anion vacancies' levels were 0.5 eV from measured ones on average; those tests had no larger supercell and no relaxation in the hybrid."}, "notes": ["An element's sites are numbered in the order in which the structure lists them.", "The remaining notes are on the crystal's structure and ground state.", "In a wide-gap oxide of Ti, V, Nb, Ta, Mo or W, the gap in r²SCAN is typically 0 to 15% below the measured edge of absorption, by our tests."], "caution": "Some of these results are doubtful; see the notes after them.", "values": {"host_band_gap_eV": 5.18, "stable_charges": [2, 0, -1, -2], "transition_levels": [{"charges": "+2/0", "above_valence_band_eV": 3.71, "below_conduction_band_eV": 1.48}, {"charges": "0/-1", "above_valence_band_eV": 4.71, "below_conduction_band_eV": 0.48}, {"charges": "-1/-2", "above_valence_band_eV": 5.03, "below_conduction_band_eV": 0.15}]}, "structure": {"cell": {"a": 4.595, "b": 5.574, "c": 4.966, "beta": 90.53}, "sites": [["Ga", "2e", 0, 0.1617, 0.25], ["Ta", "2f", 0.5, 0.6797, 0.25], ["O", "4g", 0.229, 0.1139, 0.9206], ["O", "4g", 0.2718, 0.386, 0.4194]], "relaxed_in": "r²SCAN", "starting_structure": "a calculated one from the Materials Cloud three-dimensional crystals database, as copied in the data set Massive Atomic Diversity"}, "ground_state": {"method": "r²SCAN", "program": "our DFT code", "energy_above_hull_meV_per_atom": 0, "magnetic_order": "none"}, "notes_on_the_results": {"notes": ["Charges from +2 to −2 were calculated, in a supercell of 96 atoms whose images lie 10.7 Å apart. There, at one mean-value k-point, away from Γ, VASP relaxed 29 defect structures with PBEsol, and then, with r²SCAN, the best at each charge that the defect held. A relaxation stops, often at its first step in the second functional, once it is predicted to gain under 4 meV more in the first or 8 meV in the second, and that gain is counted. One that runs out of steps may have up to 50 meV left. The size correction (after Kumagai and Oba) uses a static permittivity of 19 to 26 by axis. Each of two sites of O had its own search through the charges. The numbers here are for the site O1, on which the defect costs least in r²SCAN, to within 0.1 eV, in mid-gap.", "VASP then relaxed the perfect cell and five of the defect's structures in HSE06, on the same lattice. The perfect cell's atoms moved by up to 0.01 Å, which gained 0.06 eV, and the defect's structures were given the same moves beforehand. The valence-band top is the perfect cell's highest level, moved by r²SCAN's step from its k-point to the true top. The gap of 5.18 eV is HSE06's by our DFT code on r²SCAN's structure, plus the 0.04 eV by which relaxing widened it at the cell's k-point. These values leave out spin–orbit coupling, which hardly changes the ground state's gap.", "With r²SCAN, VASP also relaxed the states that are stable or nearly so in a larger supercell, of 192 atoms whose images lie 13.5 Å apart, and corrected them likewise. That changed their energies by −0.02 eV at +2, 0.00 eV at +1, 0.00 eV at 0, +0.02 eV at −1 and −0.01 eV at −2. HSE06 wasn't run in that cell, and its energies at those charges are given the same changes.", "As the Fermi level rises through the gap, the defect's charge goes from +2 to 0, then −1, then −2. (+2/0) lies 3.71 eV above the valence-band top and 1.48 eV below the conduction-band bottom. It takes more than one electron at once (negative U), and there the charge +1 lies 0.17 eV higher. (0/−1) lies 4.71 eV above the valence-band top and 0.48 eV below the conduction-band bottom. (−1/−2) lies 5.03 eV above the valence-band top and 0.15 eV below the conduction-band bottom.", "Counting from the valence-band top, the study from r²SCAN's energies, in HSE06's gap of 5.14 eV on r²SCAN's structure, has (+2/0) at 3.61 eV; (0/−1) at 4.73 eV; (−1/−2) at 4.84 eV.", "At a charge of +2, its nearest Ta (at first 1.90 Å away) moves about 0.45 Å outwards, and its 2 nearest Ga (at first 1.97 to 2.05 Å away) move about 0.25 Å outwards. At a charge of 0, its nearest Ta (at first 1.90 Å away) moves about 0.1 Å outwards, and its 2 nearest Ga (at first 1.97 to 2.05 Å away) move by up to 0.1 Å outwards and 0.6 Å inwards. At a charge of −1, with one unpaired electron and 78% of the atoms' spin on one Ta, its nearest Ta (at first 1.90 Å away) moves about 0.05 Å outwards, and its 2 nearest Ga (at first 1.97 to 2.05 Å away) move by up to 0.1 Å outwards and 0.6 Å inwards. At a charge of −2, its nearest Ta (at first 1.90 Å away) moves about 0.35 Å inwards, and its 2 nearest Ga (at first 1.97 to 2.05 Å away) move about 0.35 Å inwards.", "The defect's own relaxation in HSE06 gained 0.01 eV at +2, 0.01 eV at +1, 0.01 eV at 0, 0.12 eV at −1 and 0.03 eV at −2.", "The following capture's numbers are only for information, and aren't settled, since one of its two states isn't counted as stable. At a charge of 0 the defect can capture a hole from the valence-band top, which frees 3.53 eV. The atoms then move, by 5.7 amu^½ Å in mass-weighted distance, and give 1.78 eV to phonons, so the emission peaks at 1.75 eV. Of that relaxation, 0.36 eV is the correction for the cell's size, mostly for the ions' polarisation beyond it. The motion and its forces are only those within the cell. By the forces that set off that motion, the phonons' mean energy is 43 meV, and so the Huang–Rhys factor is 41. That makes the band 0.65 eV wide at half its height in the cold, and 0.79 eV at 300 K. The two states' parabolas cross 0.43 eV up, which is the classical barrier to capture without light. Any error in HSE06's gap passes into these energies. This capture is at the level (+1/0), 3.53 eV above the valence-band top and 1.65 eV below the conduction-band bottom. That isn't among the levels above, since the state at a charge of +1 misses being stable by 0.17 eV where it comes nearest. In that state, with one unpaired electron and 50% of the atoms' spin on one Ta and one Ga, its nearest Ta (at first 1.90 Å away) moves about 0.2 Å outwards, and its 2 nearest Ga (at first 1.97 to 2.05 Å away) move about 0.1 Å outwards.", "That near the conduction-band bottom, and at so high a charge, (−1/−2) may not lie in the gap at all, given the error of the correction for the cell's size.", "The levels on the other site are only for information, and are from r²SCAN's energies in the first supercell, counted from HSE06's valence-band top. On O2 it costs 0.17 eV more in mid-gap, and has (+2/0) at 3.40 eV; (0/−1) at 4.59 eV; (−1/−2) at 4.68 eV; (−2/−3) at 5.07 eV.", "In the study in r²SCAN, the last electron at a charge of −1 and −2 is bound hardly more deeply, if at all, than one that traps itself in the perfect crystal, which gains 0.27 eV with its self-interaction avoided. So it may belong or pass to the host, and those charges may not be stable. In such a compound of Ta, HSE06's gap may be too wide as well as too narrow, and the levels' depths err with it."]}, "run_times": {"this_property": ["Our DFT code, r²SCAN single point (12 atoms, 72 k-points): 7 s on 4 vCPUs (Intel Xeon 6975P-C).", "Our DFT code, HSE06 single point with band energies (12 atoms, 48 k-points, bands at 11 k-points): 92 s on 16 vCPUs (AMD EPYC).", "Our DFT code, r²SCAN single point with band energies (12 atoms, 160 k-points, bands at 4 k-points): 10 s on 4 vCPUs (AMD EPYC).", "Our DFT code, r²SCAN DFPT Γ-point phonons, permittivity and Born charges with their ground state (12 atoms, 72 k-points, further k-points of its own for the field's response): 22 s on 16 vCPUs (AMD EPYC).", "pydefect, finite-size charge corrections, 45 runs: 2 to 4 s each on 4 vCPUs, summing to 1.9 min.", "Its runs, timed or not, include those on the perfect crystal, and the semilocal search for the defect's structures."]}}